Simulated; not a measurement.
{"formula": "Cu6PS5Br", "space_group": "R3c", "property": "band gap under pressure", "method": {"name": "r²SCAN, from cells of slightly less and more volume with the shape and atoms relaxed, at 0 K", "program": "dft", "known_error": "In our tests of r²SCAN on nine mostly stiff crystals without moments, the gap's dE/d ln V was on average 1.0 eV from the measured one and its dE/dP 7 meV per GPa, though a soft crystal's error per GPa can be many times that."}, "notes": ["The remaining notes are on the crystal's structure and ground state.", "A measured crystal that otherwise matches it is reported with a distortion to a lower symmetry, which the calculated one lacks.", "r²SCAN binds monovalent Cu in halides too weakly against divalent Cu and the metal, by 0.3 to 0.5 eV for each Cu atom in our tests against measurement. So it makes the real CuCl, CuBr and CuI unstable, and halides with less Cu too stable.", "r²SCAN puts Cu's and Ag's filled d levels too high, so such a compound's gap is typically 0.6 to 1.1 eV too narrow, and can close."], "caution": "Some of these results are doubtful; see the notes after them.", "structure": {"cell": {"a": 6.803, "c": 33.612}, "sites": [["Cu", "18b", 0.0166, 0.3955, 0], ["Cu", "18b", 0.1651, 0.3654, 0.0743], ["P", "6a", 0, 0, 0.2458], ["S", "6a", 0, 0, 0.1843], ["S", "6a", 0, 0, 0.3666], ["S", "18b", 0.0054, 0.4864, 0.9337], ["Br", "6a", 0, 0, 0.4956]], "relaxed_in": "r²SCAN", "starting_structure": "a measured one from the Crystallography Open Database"}, "values": {"gap_slope_with_pressure_meV_per_GPa": 8.5, "gap_slope_with_log_volume_eV": -0.64, "least_direct_gap_slope_with_log_volume_eV": -0.64, "hydrostatic_bulk_modulus_GPa": 75.3}, "ground_state": {"method": "r²SCAN", "program": "dft", "energy_above_hull_meV_per_atom": 13, "band_gap_eV": 1.09, "magnetic_order": "none"}, "notes_on_the_results": {"notes": ["With 2% less and more volume (steps of 0.02 in ln V), and the shape and atoms relaxed, the pressure changes by +1.58 and −1.43 GPa, which is a bulk modulus of 75.3 GPa. Each 1% of volume changes a by 0.31% and c by 0.37%.", "The r²SCAN gap changes by +11 meV when squeezed and by −15 meV when stretched, so dE/d ln V is −0.64 eV and dE/dP is 8.5 meV per GPa.", "The gap stays direct, so the least direct gap has nearly the same slope.", "A slope of under 1 eV in the volume is within the method's error, so even its sign is unsure.", "The remaining notes are on the crystal's structure and ground state.", "The crystal's relaxation began in space group Cc with 26 atoms in the primitive cell, and ended within 0.03 Å of the higher symmetry of space group R3c."]}, "run_times": {"this_property": ["r²SCAN relaxation in a fixed cell, 7 runs (26 atoms, 98 k-points): from 17 s (1 step) to 2.4 min (5 steps) on 16 vCPUs, summing to 9.1 min.", "r²SCAN single point with band energies, 3 runs (26 atoms, 24 k-points): from 13 s (bands at 43 k-points) to 23 s (bands at 32 k-points) on 16 vCPUs, summing to 55 s.", "Together these used 2.7 vCPU-hours."]}}